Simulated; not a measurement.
{"series": "Co(Cp)* → Co(cyclo[CCHCHCHCH])* + H* (Cp is cyclopentadienyl, C5H5) on CoSi(100)", "what_changes": "the layer that covers the face", "about": "These values are gathered from the members' own records, and the series may have further members that aren't given here. A pair of members is compared in the methods that have both. The methods disagree on it if two put it in opposite orders, each by more than any stated margin, and it's otherwise too close to tell if one is within that margin. Signs are counted likewise. A percentage is null where the mean size is within the margin. Agreement between methods doesn't show that they're right.", "quantities": [{"quantity": "the top above the reactants, in eV", "methods_and_checks": ["Plane-wave PAW DFT. rev-vdW-DF2 made the structures and vibrations, from starts that learned potentials proposed, and r²SCAN+rVV10, optB88-vdW and RPBE are single points on those structures. optB88-vdW is close kin to rev-vdW-DF2, so their agreement shows little. RPBE has no dispersion, so it binds large fragments too weakly, to the slab and to each other. A star marks what is adsorbed. Energies are electronic, with no zero-point energy unless they say so. PET-MAD ran with D3 dispersion. A covered cell keeps its whole layer, and no barrier to getting through that is counted. Against 15 barriers of small molecules on Ru, Rh, Ir and NiAl, derived from measurements (three are those of functionals that match molecular beams, one of them RPBE), the mean absolute error was 0.41 eV (46% of the mean size) in rev-vdW-DF2, 0.50 (55%) in r²SCAN+rVV10, 0.35 (39%) in optB88-vdW and 0.16 (18%) in RPBE. On average rev-vdW-DF2 put the 7 from the gas 0.56 eV (77%) too low, the 5 splittings on the surface 0.29 eV (31%) too low and the 3 recombinations 0.28 eV (22%) too high. In rev-vdW-DF2, 29 differences between them of over 0.2 eV (0.87 on average) were 58% off, and 86% had the right sign. So rev-vdW-DF2 missed our pass mark (0.2 eV and 25%, with differences under 50% off and 85% right in sign). RPBE met it. Trends between faces are barely tested. No measured case had a halogen, a precursor or a large ligand, or was on Mo or a silicide. That check is of clean faces. Among spectators only two values were checked, water's binding among O on Ru and CO's barrier to burning among O on Rh (with 0.44 of a layer, against the measured 0.5), and the mean absolute error was 0.18 eV (20% of the mean size) in rev-vdW-DF2, 0.33 (37%) in r²SCAN+rVV10, 0.18 (21%) in optB88-vdW and 0.27 (30%) in RPBE. These are too few for a pass."], "members": [{"member": "none", "rev-vdW-DF2": 0.87, "r²SCAN+rVV10": 0.87, "optB88-vdW": 0.96, "RPBE": 1.04}, {"member": "Si*, 16 in the cell, or 13.7 a nm²", "note": "Its own record lists doubts. ", "rev-vdW-DF2": 1.83, "r²SCAN+rVV10": 1.82, "optB88-vdW": 1.91, "RPBE": 2.03}], "agreement": {"margin": 0.05, "all methods but RPBE": {"on_each_member's_sign": {"agree": 2, "disagree": 0}, "on_each_pair's_order": {"agree": 1, "disagree": 0}}, "all methods": {"on_each_member's_sign": {"agree": 2, "disagree": 0}, "on_each_pair's_order": {"agree": 1, "disagree": 0}}, "r²SCAN+rVV10 against rev-vdW-DF2": {"on_each_member's_sign": {"agree": 2, "disagree": 0}, "on_each_pair's_order": {"agree": 1, "disagree": 0}, "mean_difference": -0.005, "mean_absolute_difference_as_percent_of_the_mean_size": 0.4, "mean_absolute_difference_in_changes_between_members_as_percent_of_their_mean_size": 1.0}, "optB88-vdW against rev-vdW-DF2": {"on_each_member's_sign": {"agree": 2, "disagree": 0}, "on_each_pair's_order": {"agree": 1, "disagree": 0}, "mean_difference": 0.085, "mean_absolute_difference_as_percent_of_the_mean_size": 6.3, "mean_absolute_difference_in_changes_between_members_as_percent_of_their_mean_size": 1.0}, "RPBE against rev-vdW-DF2": {"on_each_member's_sign": {"agree": 2, "disagree": 0}, "on_each_pair's_order": {"agree": 1, "disagree": 0}, "mean_difference": 0.185, "mean_absolute_difference_as_percent_of_the_mean_size": 13.7, "mean_absolute_difference_in_changes_between_members_as_percent_of_their_mean_size": 3.1}}}]}